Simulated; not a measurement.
{"formula": "LuNiOsSi2", "space_group": "I-4m2", "property": "Bader charges", "method": {"name": "r²SCAN, with Bader's analysis of the density", "program": "our DFT code", "known_error": "In our tests on over 100 crystals, our DFT code's and VASP's mean charges of an element differed by 0.01 e in the median, and by about 0.3 e at most, in perchlorates, where our DFT code's match a calculation with all the electrons."}, "notes": ["A Bader charge is not an oxidation state: in a salt it's usually smaller, and in an alloy it also counts how the atoms share the space.", "Our own script averages the atoms' charges, and gives any maximum of the density on a bond between two like atoms of a non-metal or metalloid to those atoms.", "Electrons between the atoms, as in an electride, count as an atom's unless the density has a maximum there.", "The values leave out spin–orbit coupling."], "structure": {"cell": {"a": 3.921, "c": 9.905}, "sites": [["Lu", "2a", 0, 0, 0], ["Ni", "2c", 0, 0.5, 0.25], ["Os", "2d", 0, 0.5, 0.75], ["Si", "4e", 0, 0, 0.3787]], "relaxed_in": "r²SCAN", "starting_structure": "a calculated one, made by putting other elements into a structure from the Materials Project or the Crystallography Open Database and relaxing it with the learned potential PET-OMat"}, "values": {"mean_charges_e": {"Lu": 1.72, "Ni": -0.37, "Os": -2.04, "Si": 0.35}, "mean_basin_volumes_Å3": {"Lu": 13.9, "Ni": 13.0, "Os": 22.7, "Si": 13.3}}, "ground_state": {"method": "r²SCAN", "program": "our DFT code", "energy_above_hull_meV_per_atom": 2, "magnetic_order": "none"}, "run_times": {"this_property": ["Our DFT code, r²SCAN single point with Bader charges (5 atoms, 1,125 k-points): 53 s on 4 vCPUs (Intel Xeon)."]}}